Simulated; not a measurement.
{"material": "amorphous Sb₅₃Te₂₆Se₂₁", "nominal_atomic_percent": {"Sb": 53.0, "Se": 21.0, "Te": 26.0}, "how_its_cells_were_made": "A learned potential (a NEP) cooled 6 melts of about 100 atoms (starting temperature 1200 K) at 0.7 to 6.3 K/ps, under 0.3 GPa, and another, PET-MAD, annealed them. VASP, in r²SCAN+rVV10 without spin, then relaxed each glass's atoms and volume at 0 K. The melts were cooled under a load, which was chosen to bring six trial glasses near their measured densities. So fast a quench leaves more disorder than a real glass has, and the composition may really crystallise or unmix.", "cell": "Number 3 of 6. One cell's values scatter about the glass's.", "atoms_in_the_cell": {"Sb": 52, "Se": 21, "Te": 26}, "structure": {"method": "A learned potential's quench, last relaxed in r²SCAN+rVV10 by our DFT code.", "cubic_cell_side_angstrom": 14.859, "positions_angstrom": {"Sb": [[2.62, 9.78, 6.74], [1.17, 6.76, 1.43], [3.51, 6.52, 5.21], [10.08, 14.22, 3.85], [10.96, 10.99, 9.03], [13.17, 1.37, 3.68], [13.87, 8.38, 8.21], [12.18, 13.07, 14.11], [6.02, 9.72, 4.4], [2.23, 3.06, 14.78], [11.48, 2.34, 6.99], [1.01, 13.41, 11.86], [9.27, 2.46, 1.65], [9.32, 10.37, 1.22], [9.04, 8.84, 11.26], [3.61, 7.48, 14.76], [11.91, 14.25, 11.48], [0.11, 3.09, 11.14], [7.22, 13.79, 4.31], [1.75, 8.32, 9.08], [8.24, 6.68, 1.63], [6.66, 5.13, 8.74], [6.54, 2.37, 12.57], [9.27, 1.3, 12.11], [1.49, 13.6, 5.77], [4.07, 4.65, 11.39], [12.68, 9.24, 10.79], [14.16, 0.76, 12.58], [0.25, 9.43, 12.47], [6.6, 11.51, 13.52], [11.94, 9.87, 4.34], [0.35, 4.37, 6.9], [9.19, 12.77, 10.46], [7.13, 7.04, 12.53], [2.7, 2.18, 12.02], [1.11, 1.03, 3.07], [12.54, 7.49, 2.77], [3.82, 13.05, 2.24], [3.64, 11.26, 13.68], [8.82, 14.35, 7.96], [3.31, 2.09, 8.59], [10.56, 12.73, 6.29], [6.16, 0.01, 14.32], [14.79, 10.25, 3.98], [8.42, 4.44, 14.58], [2.46, 6.92, 12.21], [11.29, 4.82, 14.24], [5.37, 4.64, 2.34], [8.76, 6.85, 5.65], [10.28, 6.12, 8.9], [4.18, 11.78, 8.14], [5.66, 2.04, 5.51]], "Se": [[4.49, 7.82, 3.21], [10.5, 1.22, 9.08], [0.3, 1.35, 0.63], [11.81, 2.94, 1.13], [8.5, 8.93, 3.88], [4.69, 5.11, 14.58], [8.5, 8.09, 8.82], [11.46, 11.5, 2.38], [1.63, 10.5, 10.54], [14.65, 11.84, 13.64], [8.84, 4.49, 7.35], [0.91, 13.28, 3.0], [0.21, 11.37, 6.46], [11.18, 7.11, 6.51], [3.48, 10.65, 1.35], [11.27, 7.26, 11.69], [3.09, 1.92, 5.97], [8.11, 4.98, 10.9], [6.94, 9.18, 14.52], [10.4, 7.98, 0.76], [6.56, 12.45, 2.22]], "Te": [[10.32, 11.12, 13.48], [9.33, 1.76, 5.21], [5.39, 8.5, 6.91], [4.95, 8.07, 11.01], [6.1, 14.61, 11.52], [4.06, 12.48, 5.22], [2.65, 4.57, 3.12], [3.07, 13.98, 14.19], [13.3, 12.59, 9.61], [0.34, 5.09, 14.09], [9.26, 0.12, 14.71], [14.81, 1.99, 8.52], [13.35, 4.01, 4.65], [6.21, 2.28, 8.66], [13.66, 5.64, 8.89], [9.63, 5.17, 3.52], [2.33, 13.78, 8.7], [11.33, 3.29, 11.91], [0.02, 7.54, 4.8], [6.84, 11.05, 10.66], [13.0, 0.02, 6.21], [5.7, 1.83, 2.46], [7.75, 11.76, 6.29], [14.08, 8.95, 0.89], [5.9, 4.88, 5.46], [3.0, 4.99, 8.74]]}}, "density": {"method": "The volume that VASP's r²SCAN+rVV10 gave after the learned potential's quench.", "known_error": "It was about 4% under the measured density in 32 chalcogenide glasses and films.", "g_per_cm3": 5.72}, "thermal_conductivity": {"method": "Calculated by the harmonic theory of Allen and Feldman, in r²SCAN+rVV10 without spin, by our plane-wave PAW DFT code. That relaxed the cell's atoms again at its volume, to 0.003 eV/Å, and found its force constants by perturbation theory, at 300 eV and Γ. They were interpolated to 4×4×4 wavevectors. The long-ranged forces of the Born charges are left out in this cell, where the filled and empty levels at that k-point, which may be a defect's, lie within 0.5 eV, and the levels there are smeared by 0.05 eV. A mode's diffusivity sums its couplings to the others by the heat flux, and we gave that sum's delta function a Gaussian's standard deviation of 0.28 meV, which is four spacings of the lower half of the modes. The modes have Bose–Einstein statistics, and the structure is frozen at every temperature. Anharmonicity, the long free paths of sound waves, any electrons' heat and a film's interfaces are left out.", "known_error": "It usually reads low, and it failed its check on changes. For about 35 chalcogenide glasses and films at room temperature, it gave a median of about 0.75 of the measured value, and 0.6 to 1.15 for eight in ten. Most bulk selenides read about 0.7, as did Ge₂Sb₂Te₅, the best-measured film, while one laboratory's films and two Te-rich glasses mostly read high. It followed the changes among bulk Ge–Ga–Se glasses, but among like tellurides it did worse than assuming none. Other temperatures are unchecked, and many such glasses soften or crystallise below 600 K.", "cautions": ["Some of these results are doubtful; see the notes after them."], "at_300_k_w_per_m_k": 0.155, "along_x_y_and_z_at_300_k_w_per_m_k": [0.154, 0.137, 0.174], "by_temperature_w_per_m_k": {"100 K": 0.146, "150 K": 0.151, "200 K": 0.153, "250 K": 0.154, "300 K": 0.155, "400 K": 0.155, "500 K": 0.156, "600 K": 0.156}, "notes_on_the_results": {"cautions": ["In this cell, some interpolated modes away from Γ are imaginary, and are left out."]}}, "notes_on_the_results": {"remarks": ["3 of the 6 melts showed Bragg peaks at first, and ended amorphous only when cooled again, faster."]}, "run_times": ["r²SCAN+rVV10 relaxation, perturbation theory and Allen–Feldman sums in our DFT code (99 atoms): 3,130 s on 16 vCPUs (AMD EPYC)."]}